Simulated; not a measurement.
{"formula": "HgVSbCl6", "space_group": "P312", "property": "effective masses", "method": {"name": "r²SCAN+U+rVV10 without spin–orbit coupling or phonons, as the bare bands' conductivity masses, averaged over each edge's carriers at 300 K", "program": "The DFT code and BoltzTraP2 26.3.1"}, "notes": ["A carrier's mass is the harmonic mean over directions.", "The distance to the next band is the least at one k-point, among the states within 0.1 eV of the edge.", "A density-of-states mass is that of one band with both spins which would hold as many carriers.", "The moments are held in their order, which a real crystal may have lost at 300 K. Another order, even of nearly the same energy, can halve or double a heavy mass.", "Values are capped at 50 mₑ. A heavier mass is only rough, and the interpolation's noise can make it far too light.", "These masses can depend strongly on the U, and with the same U two codes differed by a quarter in one of our tests. Real carriers in such a crystal may hop as small polarons, which are left out.", "Coordinates of k are in the reciprocal axes of the conventional cell.", "The remaining notes are on the crystal's structure and ground state.", "In our tests on five chlorides and bromides, the gap in r²SCAN with a U was up to 1.5 eV too narrow.", "r²SCAN+U+rVV10 can choose the wrong magnetic order, or give one to a crystal that really has none."], "caution": "Some of these results are doubtful; see the notes after them.", "values": {"electron_mass_mₑ": 6.1, "electron_masses_by_direction_mₑ": {"in the ab plane": 4.1, "along c": "over 50"}, "electron_density_of_states_mass_mₑ": 6.5, "effective_density_of_conduction_states_at_300_K_per_cm3": 4.2e+20, "conduction_bottom_at": "near k = (0.67, −0.33, 0.13)", "distance_to_the_next_conduction_band_of_its_spin_eV": 1.61, "distance_to_the_conduction_bottom_of_the_other_spin_eV": 1.46, "hole_mass_mₑ": 3.4, "hole_masses_by_direction_mₑ": {"in the ab plane": 5.2, "along c": 2.0}, "hole_density_of_states_mass_mₑ": 3.9, "effective_density_of_valence_states_at_300_K_per_cm3": 1.9e+20, "valence_top_at": "M", "distance_to_the_next_valence_band_of_its_spin_eV": 0.13, "distance_to_the_valence_top_of_the_other_spin_eV": 0.07}, "structure": {"cell": {"a": 6.466, "c": 8.277}, "sites": [["Hg", "1a", 0, 0, 0], ["V", "1d", "1/3", "2/3", 0.5], ["Sb", "1f", "2/3", "1/3", 0.5], ["Cl", "6l", 0.0295, 0.3678, 0.6696]], "relaxed_in": "r²SCAN+U+rVV10 (U = 1 eV on V)", "starting_structure": "a calculated one from the Alexandria database"}, "ground_state": {"method": "r²SCAN+U+rVV10", "program": "dft", "energy_above_hull_meV_per_atom": 150, "magnetic_order": "ferromagnetic", "kind_of_order_is_decided_in_this_method": false}, "notes_on_the_results": {"notes": ["Electrons, whose edge lies at a point near k = (0.67, −0.33, 0.13): 4.11 mₑ in the ab plane and 130 along c, with a harmonic mean of 6.06. Their density-of-states mass, that of one band with both spins which would hold as many carriers as all their valleys do, is 6.52 mₑ. At the edge's own wavevector, the next band of its spin lies 1.76 eV higher. Among the states within 0.1 eV of the edge, that vertical distance falls to about 1.61 eV. The other spin's edge lies about 1.46 eV higher.", "HSE06 puts the valence top at A, so the holes' masses may differ from these.", "The gap of these bands, 0.62 eV, is well under HSE06's, 1.43, but HSE06 can overstate the gaps of such compounds, so either may be the nearer.", "The remaining notes are on the crystal's structure and ground state.", "The crystal's strongest bonds, judged by their lengths, formed layers before its relaxation, and now form a three-dimensional network.", "The magnetic order is undecided, since the lowest states are too close to rank with confidence."], "on_the_method": {"known_error": "We have no test on magnets or on bands as narrow as its electrons' and holes', whose masses depend strongly on the functional and the U, and whose real carriers often hop as small polarons."}}, "run_times": {"this_property": ["r²SCAN+U+rVV10 single point with band energies, 5 runs (9 atoms, 150 k-points, spin-polarised): from 26 s (bands at 32 k-points) to 89 s (bands at 320 k-points) on 16 vCPUs (Intel Xeon), summing to 4.5 min.", "r²SCAN+U+rVV10 single point with band energies (9 atoms, 150 k-points, bands at 1 k-point, spin-polarised): 38 s on 4 vCPUs (Intel Xeon).", "BoltzTraP2, band interpolation and Boltzmann transport (9 atoms, 4 bands, 223 irreducible k-points): 3 s on 4 vCPUs (AMD EPYC).", "Together these used 74 vCPU-minutes."]}}